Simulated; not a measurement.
{"formula": "Sc3Zr2Fe2", "space_group": "C2/m", "property": "orbital make-up of the electronic states", "method": {"name": "r²SCAN, with Löwdin's projections of the states", "program": "our DFT code", "known_error": "In our tests on 61 crystals, our DFT code and VASP agreed within 0.05 eV on a centre and 1 point on a share nine times in ten, but another choice of orbitals often changes a share by 10 to 60% of itself, and typically moves a centre by 0.1 eV, or by 0.3 for an early metal's d and 0.7 for a metal's p."}, "notes": ["Our DFT code projects the states on free atoms' orbitals, made orthogonal by Löwdin's method, and our own script averages over energy, so counts and shares are approximate.", "A shell's centre is the mean energy of the middle 80% of its filled states, over all its element's atoms, and its marks are the means around their 10% and 90% points. Its count includes its share of the bonds, so a formally empty shell has one too.", "Energies are from the Fermi level, and states are counted down to −12 eV, or −17 for Sc 3d and Zr 4d. A shell may have gaps between its marks, so its centre is a mean and needn't be a level. Weight in a distant band can pull a mark far out, and the centre too.", "Densities of states are of both spins, and are converged to about 5%, except beside narrow peaks and in dips. Those at the Fermi level are averaged over about 0.1 eV, so beside a steep edge they take in its tail.", "The rest of the states lies in shells that aren't named, such as most elements' outer s, or in no orbital, as between the atoms. Most metals' empty p shells aren't projected on, so their neighbours' counts and shares take in part of that weight.", "The d shell of Sc is wide enough to take in part of the neighbours' states, so its weight in the filled states and at the Fermi level can be too high.", "The remaining notes are on the crystal's structure and ground state.", "r²SCAN puts the magnetic metals Cr, Fe and Co too low in energy beside many of their compounds, so one that has been made can seem unstable, most of all where that element is among its competing phases.", "r²SCAN can give a metal moments that are too large, or that the real one lacks, and can choose the wrong order."], "structure": {"cell": {"a": 11.319, "b": 3.461, "c": 7.83, "beta": 113.77}, "sites": [["Sc", "2a", 0, 0, 0], ["Sc", "4i", 0.1195, 0, 0.4374], ["Zr", "4i", 0.3421, 0, 0.1845], ["Fe", "4i", 0.3205, 0, 0.7928]], "relaxed_in": "r²SCAN", "starting_structure": "a calculated one from the Alexandria database"}, "values": {"filled_shells": {"Sc 3d": {"electrons_per_atom": 1.9, "centre_eV": -1.28, "lower_mark_eV": -2.9, "upper_mark_eV": -0.2}, "Zr 4d": {"electrons_per_atom": 3.2, "centre_eV": -1.52, "lower_mark_eV": -3.0, "upper_mark_eV": -0.3}, "Fe 3d": {"electrons_per_atom": 6.9, "centre_eV": -2.0, "lower_mark_eV": -2.9, "upper_mark_eV": -0.7}}, "states_at_the_fermi_level_per_eV_per_atom": 0.9, "mean_states_per_eV_per_atom_in_ranges_from_the_fermi_level": {"−1.5 to 0 eV": 1.22, "−0.3 to 0 eV": 1.13, "0 to 0.3 eV": 0.88, "0 to 1.5 eV": 1.09}, "shares_at_the_fermi_level_percent": {"Sc 3d": 37, "Zr 4d": 32, "Fe 3d": 12, "the rest": 19}, "states_at_the_fermi_level_per_eV_per_atom_of_its_element": {"Sc 3d": 0.77, "Zr 4d": 1.01, "Fe 3d": 0.39}}, "ground_state": {"method": "r²SCAN", "program": "our DFT code", "energy_above_hull_meV_per_atom": 148, "magnetic_order": "antiferromagnetic"}, "notes_on_the_results": {"notes": ["Within 1.5 eV of the Fermi level the density of states, per eV and atom and averaged over about 0.1 eV, is highest (1.65) at −1.00 eV. Within 1.5 eV of the Fermi level it is lowest (0.86) at +0.05 eV."]}, "run_times": {"this_property": ["Our DFT code, r²SCAN single point with density of states (7 atoms, 11×11×11 k-mesh, 21×21×21 k-mesh for the density of states, spin-polarised): 6.2 min on 16 vCPUs (AMD EPYC)."]}}